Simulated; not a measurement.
{"formula": "RbEuGeS4", "space_group": "P2_1", "property": "Mössbauer parameters", "of": {"nucleus": "151Eu"}, "method": {"name": "r²SCAN+rVV10", "program": "dft", "known_error": "In our tests its isomer shifts missed 26 measured ones by 1.3 mm/s on average, of a range of 14."}, "notes": ["The parameters are for atoms at rest. Velocities are for the γ ray of 21.54 keV. The coupling is eQVzz, for the ground level's tabulated quadrupole moment Q of +903 mb (Stone, IAEA, INDC(NDS)-0833, 2021).", "The isomer shift is against EuF₃, from the density at the nucleus by a straight line that is fitted to the measured shifts of 26 sites. It spreads the shifts of Eu(II) about half as widely again as they are measured. For Eu(III) it has held only in oxides and a fluoride. Beside Cl and Br, r²SCAN left that ion partly divalent, and its shift 4 mm/s too low. We haven't compared this nucleus's calculated couplings with measured ones.", "Spin–orbit coupling is left out, which can move the gradients at and beside Eu. In our tests it moved some heavy elements' by next to nothing, and Bi's in Bi₂Se₃ by over half.", "The gradients are those of the magnetic state, whose order, uneven filling of the orbitals or slight distortion can give a site a gradient or an asymmetry that the structure's symmetry forbids.", "In a metal, Eu that is really trivalent or of intermediate valence can come out too nearly divalent, with a shift that is several mm/s too low.", "The remaining notes are on the crystal's structure and ground state.", "r²SCAN can make the volume of a compound of divalent Eu 5% too small. It also binds trivalent Eu too weakly, by about 0.6 eV for each Eu atom beyond its usual error, in our test against measurement."], "caution": "The crystal's structure or ground state is in some doubt; see the notes after the results.", "values": {"sites": {"Eu": {"isomer_shift_mm_per_s": -3.1, "quadrupole_coupling_mm_per_s": null}}}, "structure": {"cell": {"a": 6.6, "b": 6.714, "c": 8.886, "beta": 108.33}, "sites": [["Rb", "2a", 0.2349, 0, 0.4366], ["Eu", "2a", 0.2644, 0.0312, 0.9444], ["Ge", "2a", 0.2858, 0.4859, 0.1773], ["S", "2a", 0.0732, 0.4299, 0.9332], ["S", "2a", 0.0922, 0.4854, 0.3369], ["S", "2a", 0.4694, 0.748, 0.7797], ["S", "2a", 0.4821, 0.7583, 0.2024]], "relaxed_in": "r²SCAN+rVV10", "starting_structure": "a calculated one from the Materials Project"}, "ground_state": {"method": "r²SCAN+rVV10", "program": "dft", "energy_above_hull_meV_per_atom": 15, "magnetic_order": "ferromagnetic", "kind_of_order_is_decided_in_this_method": false}, "notes_on_the_results": {"notes": ["At Eu the calculation gives a quadrupole coupling eQVzz of −5.96 mm/s, from Vzz = −4.74 at 75° to its shortest bond (to S) and η = 0.72, with Vzz in 10²¹ V/m².", "No quadrupole coupling is given as a value, since the f shell isn't half full, and this calculation can't be relied on for which of its orbitals are filled.", "No hyperfine field is given, since in our tests at Eu and Gd its contact part was 3 to 8 times the whole measured field.", "The remaining notes are on the crystal's structure and ground state.", "Its Eu has a moment of about 6 μB, which marks it as trivalent, or nearly so. The real trivalent ion has no moment in its ground state, since its orbital moment, which is left out here, cancels its spin. r²SCAN+rVV10 also puts its one empty majority-spin 4f level at or just above the Fermi level, which closes any real gap or makes it far too narrow.", "The magnetic order is undecided, since the lowest states are too close to rank with confidence.", "r²SCAN puts europium's filled 4f states too high, which often closes a gap, and then makes its magnetic order unreliable. In that functional the crystal's electrons nearly fill whole bands, so the real one may well be a semiconductor.", "r²SCAN+rVV10 can choose the wrong magnetic order in a metal."]}, "run_times": {"this_property": ["r²SCAN+rVV10 single point with electric field gradients, 2 runs (14 atoms, spin-polarised): 3.5 min (252 k-points) and 8.9 min (490 k-points) on 16 vCPUs (Intel Xeon)."]}}